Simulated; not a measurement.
{"formula": "Mg3Al5", "space_group": "P6_3/mmc", "property": "electric field gradients and quadrupole couplings", "method": {"name": "r²SCAN", "program": "dft", "known_error": "In our tests on 74 crystals, 83 quadrupole couplings of various elements lay typically 10% from the measured ones, and within 25% four times in five, though small ones can be far off."}, "notes": ["The gradients are for atoms at rest. Vzz is the tensor's principal value of largest size. A coupling is the size of eQVzz/h, for the isotope's tabulated quadrupole moment Q (Stone, IAEA, INDC(NDS)-0833, 2021). A site's number counts its element's sites in the structure's order."], "caution": "Some of these results are doubtful; see the notes after them.", "values": {"sites": {"Mg1": {"Vzz_1e21_V_per_m2": 0.55, "asymmetry": 0.0, "isotope": "25Mg", "quadrupole_coupling_size_MHz": 2.65, "highest_NQR_line_MHz": 0.794}, "Mg2": {"Vzz_1e21_V_per_m2": -0.54, "asymmetry": 0.0, "isotope": "25Mg", "quadrupole_coupling_size_MHz": 2.61, "highest_NQR_line_MHz": 0.784}, "Al1": {"Vzz_1e21_V_per_m2": -1.42, "asymmetry": 0.0, "Vzz_axis": "along c (towards a neighbouring Mg)", "isotope": "27Al", "quadrupole_coupling_size_MHz": 5.03, "highest_NQR_line_MHz": 1.51}, "Al2": {"Vzz_1e21_V_per_m2": -0.94, "asymmetry": 0.62, "Vzz_axis": "at right angles to c", "isotope": "27Al", "quadrupole_coupling_size_MHz": 3.35, "highest_NQR_line_MHz": 0.943}}}, "structure": {"cell": {"a": 5.289, "c": 12.949}, "sites": [["Mg", "2a", 0, 0, 0], ["Mg", "4f", "1/3", "2/3", 0.1339], ["Al", "4f", "1/3", "2/3", 0.5782], ["Al", "6h", 0.8361, 0.6722, 0.25]], "relaxed_in": "r²SCAN", "starting_structure": "a guess, made by putting other elements into another crystal's structure, and relaxing or resizing it with learned potentials"}, "ground_state": {"method": "r²SCAN", "program": "dft", "energy_above_hull_meV_per_atom": 88, "magnetic_order": "none"}, "notes_on_the_results": {"notes": ["At Al2, a coarser mesh of k-points changes the gradient by 10%.", "By Löwdin's projections, Al1's p orbital along the axis of Vzz holds 0.89 electrons, and the two across it 0.91 each on average; Al2's p orbital along the axis of Vzz holds 0.73 electrons, and the two across it 0.91 each on average. These counts move charge from anions to cations, so they compare only between sites with like neighbours, and to about 0.03 electron. In our tests an imbalance of under 0.2 electron followed the gradient poorly.", "At Mg1 and Mg2, a coarser mesh of k-points may change the gradient by up to a quarter, or by 0.04 × 10²¹ V/m² where it is small."]}, "run_times": {"this_property": ["r²SCAN single point with electric field gradients (16 atoms, 720 k-points): 6 s on 16 vCPUs (AMD EPYC).", "r²SCAN single point with electric field gradients (16 atoms, 400 k-points): 10 s on 4 vCPUs (AMD EPYC).", "r²SCAN single point (16 atoms, 400 k-points): 14 s on 4 vCPUs (AMD EPYC).", "Together these used 3.2 vCPU-minutes."]}}